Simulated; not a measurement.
{"material": "amorphous SiO₂/largely crystalline HfO₂ with an oxide layer of 50% Cs and 50% Sc", "family": "dipole layers between amorphous silica and largely crystalline hafnia", "design": {"dopant": "Cs", "codopant": "Sc", "share": 50}, "added_cations_1e14_per_cm2": {"Cs": 3.63, "Sc": 3.63}, "method": "Learned potentials made this structure. NEP89 quenched the two films, and PET-MAD relaxed them, and then, with every mass set to 25 u, melted the middle of the stack at 5000 K, held it at 3200 K for 4.5 ps, cooled it to 1400 K in 9 ps and then to 100 K, and relaxed it. r²SCAN at 500 eV (PAW, Γ point, dipole correction) then relaxed it for up to 12 steps, towards 0.12 eV/Å. Atoms tagged 0 stayed where the potentials put them, and those tagged 2 moved as one body. The undoped stacks' and crystalline oxides' values were calculated beforehand in the DFT code, with the same PAW files. A threshold shift is the vacuum step of a blank, which is the same stack with a layer of HfO₂, less this stack's.", "check_against_measurements": "This method missed its check: for six elements, differences between mean shifts were 0.32 V off, where 0.25 was allowed and predicting no change gives 0.44. That supports a large change's direction, and not its size. The other quantities are unchecked. No measured shift was compared for Cs. Measured with Sc alone, in other stacks: −0.05 V for a whole film of its oxide, with fixed charge taken out (Adachi et al., ECS Transactions 11(4), 157, 2007).", "limits": "There is no silicon channel, gate metal or fixed charge, and the layer was put at the interface by hand. The potentials have no explicit long-range electrostatics. PET-MAD's energies favour large dipoles more than r²SCAN's do, so it probably exaggerates differences between layers. The slab's free faces can set its gap. The melt's height is fixed by an assumed volume for each oxide, which the added thickness mostly repeats.", "note": "This is one small glass. Its step scatters from glass to glass by 0.6 to 1.2 V, depending on the layer, so only the mean of many is a prediction. A state's shares are as the DFT code divides it among the atoms, and another division would give other shares.", "zero_of_the_shifts": "The blank only adds HfO₂ to HfO₂, which should shift nothing, yet its vacuum step lies 0.26 ± 0.05 V from that of the stack with no layer, for an unknown cause. So the zero of these shifts is unsure by about that much, and those from the blank were mostly more negative than the measured ones.", "threshold_shift_of_all_cells_V": {"mean": -1.004, "standard_error": 0.094, "cells": 127, "mean_from_the_stack_with_no_layer": -0.738}, "r2SCAN": {"vacuum_step_hafnia_less_silica_eV": -2.126, "slab_gap_eV": 3.155, "highest_filled_state_shares": {"O": 0.92, "Si": 0.04, "Hf": 0.0, "Sc": 0.0, "Cs": 0.04}, "lowest_empty_state_shares": {"O": 0.41, "Si": 0.0, "Hf": 0.55, "Sc": 0.04, "Cs": 0.0}, "threshold_shift_V": 1.128, "largest_force_left_eV_per_angstrom": 0.099, "dopants": {"Cs": {"effective_coordination_number": 5.45, "oxygen_bond_angstrom": 3.071, "share_of_its_oxygens_on_Si": 0.65, "share_of_its_oxygens_on_Hf": 0.35}, "Sc": {"effective_coordination_number": 4.59, "oxygen_bond_angstrom": 2.053, "share_of_its_oxygens_on_Si": 0.28, "share_of_its_oxygens_on_Hf": 0.72}}, "Si_O_Si_bridges": 45, "oxygens_on_one_Si": 6, "O_O_bonds": 0}, "structure_from_the_learned_potentials": {"cell_angstrom": [10.5, 10.5, 30.0], "elements": "O O Si Si Si Si O Si O O O Si O O O O O O O O Si Si Si Si O O O O O O O Si O O O O O O Si O Si O O O Si Si Si Si O O Si Si Si O O O Si O O O O O O Si Si Si O O O O O O Hf O O O Hf O Hf O O Hf Hf O Hf O O O O Hf O Hf Hf O O O O O O O O O O O O O O O O Hf O O Hf Hf O Hf O O O O Hf Hf Hf O Hf Hf Hf Hf O O O O O O Hf O O O O Hf Hf O O Hf O Sc Sc O Sc O Cs O O Cs Cs O O O Sc Cs", "tags": "0100001111100111010100100100001000100110110110111110111110110001001100001121112222212221222111221122212121111112122221121212122112112221121121211111111111111111", "positions_angstrom": [[1.488, 1.186, 7.115], [3.648, 1.348, 10.22], [5.208, 3.607, 6.459], [2.001, 6.512, 8.68], [0.108, 1.765, 7.809], [2.524, 10.424, 6.889], [0.411, 3.623, 11.159], [8.238, 0.874, 12.209], [3.436, 2.284, 12.738], [3.646, 10.199, 12.303], [7.011, 1.9, 11.873], [10.142, 4.735, 8.109], [2.964, 9.984, 8.408], [10.147, 8.536, 10.491], [5.006, 9.61, 10.165], [8.244, 0.417, 13.709], [0.076, 7.246, 5.315], [8.181, 7.565, 13.416], [6.92, 10.474, 6.327], [6.037, 8.937, 12.506], [5.449, 0.636, 6.661], [6.545, 5.991, 6.6], [4.646, 6.261, 11.512], [3.738, 6.014, 6.324], [5.057, 3.62, 8.075], [6.495, 3.843, 10.218], [7.717, 6.801, 5.844], [5.443, 2.107, 5.982], [2.614, 6.814, 5.491], [1.752, 9.341, 5.957], [1.864, 7.12, 10.156], [5.653, 4.68, 9.138], [9.348, 0.839, 7.3], [1.266, 7.563, 7.683], [7.646, 7.845, 10.68], [9.539, 5.99, 7.288], [3.376, 6.123, 7.909], [3.982, 7.723, 11.425], [9.591, 4.59, 10.931], [9.103, 8.836, 6.43], [4.685, 9.128, 11.649], [0.174, 1.652, 9.41], [10.342, 3.314, 7.329], [9.603, 1.71, 11.948], [6.834, 3.516, 11.782], [9.23, 7.217, 6.244], [3.081, 1.14, 11.734], [7.15, 7.684, 12.251], [4.566, 5.441, 10.125], [9.16, 4.452, 9.373], [0.32, 2.003, 10.976], [4.172, 0.146, 9.286], [2.411, 6.406, 13.612], [8.352, 4.218, 11.919], [10.098, 6.066, 11.272], [1.353, 7.332, 12.659], [0.59, 7.328, 11.16], [7.96, 9.428, 8.524], [1.479, 1.072, 11.591], [8.276, 10.332, 10.964], [6.523, 4.466, 6.033], [3.907, 4.44, 5.896], [3.986, 0.092, 6.141], [8.549, 9.036, 10.078], [1.427, 7.761, 6.067], [8.323, 10.082, 7.098], [5.785, 3.914, 12.928], [6.141, 6.389, 12.082], [5.176, 6.732, 6.133], [1.083, 5.178, 8.72], [6.45, 5.825, 8.251], [5.37, 0.556, 8.28], [7.436, 1.792, 20.657], [5.706, 2.899, 20.746], [7.517, 4.284, 22.863], [7.385, 0.477, 19.05], [5.806, 9.511, 18.688], [9.219, 5.969, 20.964], [7.518, 8.065, 24.242], [0.522, 6.818, 22.66], [4.018, 4.29, 22.872], [5.768, 5.4, 23.146], [4.016, 8.068, 24.247], [0.159, 5.69, 18.818], [5.768, 0.156, 23.154], [0.518, 4.289, 22.872], [9.267, 1.519, 24.634], [9.244, 2.986, 20.824], [2.266, 1.524, 24.642], [4.017, 2.82, 24.266], [5.768, 1.521, 24.632], [0.626, 6.716, 20.406], [7.342, 6.844, 20.384], [3.944, 2.8, 19.004], [2.268, 9.216, 24.678], [2.267, 3.968, 24.685], [7.79, 8.408, 19.08], [4.324, 5.794, 18.647], [9.264, 3.964, 24.684], [0.52, 9.543, 22.862], [4.01, 1.571, 22.679], [5.507, 8.042, 20.145], [2.266, 6.774, 24.625], [2.206, 1.34, 16.969], [7.516, 1.566, 22.677], [0.63, 2.996, 19.128], [3.616, 5.684, 12.637], [7.446, 5.496, 18.939], [3.985, 3.084, 15.495], [5.684, 4.195, 19.061], [5.257, 8.351, 17.202], [4.005, 6.819, 22.661], [9.187, 9.877, 19.019], [0.519, 8.066, 24.246], [5.77, 9.212, 24.674], [2.268, 0.162, 23.159], [7.518, 9.539, 22.855], [5.752, 5.585, 20.985], [7.53, 3.02, 19.072], [4.016, 9.543, 22.862], [2.088, 9.537, 19.117], [0.517, 2.819, 24.266], [4.171, 1.472, 20.554], [9.269, 6.769, 24.614], [0.372, 1.733, 20.63], [9.268, 5.4, 23.146], [2.267, 5.406, 23.15], [3.991, 6.653, 20.459], [5.805, 0.363, 21.042], [5.771, 3.966, 24.684], [3.976, 10.397, 19.169], [2.243, 0.735, 20.984], [5.766, 6.772, 24.612], [0.519, 1.571, 22.679], [7.517, 2.817, 24.262], [2.495, 8.025, 20.326], [0.117, 8.514, 19.568], [9.266, 9.209, 24.672], [2.267, 5.571, 21.017], [9.361, 4.201, 19.058], [9.269, 0.156, 23.155], [3.104, 7.274, 14.816], [7.516, 6.813, 22.658], [4.091, 2.05, 17.112], [1.947, 4.989, 14.193], [7.468, 1.886, 17.437], [0.379, 1.79, 17.486], [9.251, 0.374, 20.908], [3.626, 7.35, 16.782], [9.292, 3.204, 17.249], [10.378, 9.288, 14.539], [2.302, 8.535, 17.486], [5.911, 3.369, 17.268], [10.094, 3.561, 14.295], [5.588, 0.564, 14.356], [5.659, 0.721, 17.233], [0.558, 0.434, 19.037], [9.238, 0.437, 17.279], [3.859, 3.856, 13.734], [7.207, 6.237, 15.782]]}, "structure_after_r2SCAN": {"cell_angstrom": [10.5, 10.5, 30.0], "elements": "O O Si Si Si Si O Si O O O Si O O O O O O O O Si Si Si Si O O O O O O O Si O O O O O O Si O Si O O O Si Si Si Si O O Si Si Si O O O Si O O O O O O Si Si Si O O O O O O Hf O O O Hf O Hf O O Hf Hf O Hf O O O O Hf O Hf Hf O O O O O O O O O O O O O O O O Hf O O Hf Hf O Hf O O O O Hf Hf Hf O Hf Hf Hf Hf O O O O O O Hf O O O O Hf Hf O O Hf O Sc Sc O Sc O Cs O O Cs Cs O O O Sc Cs", "tags": "0100001111100111010100100100001000100110110110111110111110110001001100001121112222212221222111221122212121111112122221121212122112112221121121211111111111111111", "positions_angstrom": [[1.488, 1.186, 7.115], [3.544, 1.319, 10.187], [5.208, 3.607, 6.459], [2.001, 6.512, 8.68], [0.108, 1.765, 7.809], [2.524, 10.424, 6.889], [0.357, 3.598, 11.206], [8.124, 0.86, 12.2], [3.404, 2.265, 12.641], [3.574, 10.159, 12.284], [6.906, 1.91, 11.907], [10.142, 4.735, 8.109], [2.964, 9.984, 8.408], [10.07, 8.555, 10.458], [5.077, 9.719, 10.209], [8.164, 0.41, 13.699], [0.076, 7.246, 5.315], [8.137, 7.561, 13.373], [6.92, 10.474, 6.327], [5.965, 8.909, 12.548], [5.449, 0.636, 6.661], [6.545, 5.991, 6.6], [4.621, 6.295, 11.5], [3.738, 6.014, 6.324], [5.057, 3.62, 8.075], [6.505, 3.843, 10.208], [7.717, 6.801, 5.844], [5.443, 2.107, 5.982], [2.614, 6.814, 5.491], [1.752, 9.341, 5.957], [1.808, 7.128, 10.148], [5.653, 4.68, 9.138], [9.348, 0.839, 7.3], [1.266, 7.563, 7.683], [7.574, 7.837, 10.645], [9.539, 5.99, 7.288], [3.376, 6.123, 7.909], [4.017, 7.75, 11.215], [9.55, 4.585, 10.953], [9.103, 8.836, 6.43], [4.664, 9.141, 11.626], [0.182, 1.648, 9.404], [10.342, 3.314, 7.329], [9.482, 1.678, 11.858], [6.775, 3.526, 11.786], [9.23, 7.217, 6.244], [2.996, 1.091, 11.699], [7.105, 7.698, 12.216], [4.538, 5.381, 10.167], [9.162, 4.449, 9.381], [0.255, 1.98, 10.972], [4.172, 0.146, 9.286], [2.225, 6.487, 13.588], [8.306, 4.211, 11.948], [10.057, 6.07, 11.262], [1.263, 7.454, 12.61], [0.514, 7.357, 11.12], [7.96, 9.428, 8.524], [1.385, 1.039, 11.632], [8.126, 10.3, 10.976], [6.523, 4.466, 6.033], [3.907, 4.44, 5.896], [3.986, 0.092, 6.141], [8.483, 9.039, 10.067], [1.427, 7.761, 6.067], [8.323, 10.082, 7.098], [5.684, 3.964, 12.889], [6.117, 6.391, 12.074], [5.176, 6.732, 6.133], [1.083, 5.178, 8.72], [6.45, 5.825, 8.251], [5.37, 0.556, 8.28], [6.439, 2.488, 20.668], [4.707, 3.573, 20.773], [6.506, 4.999, 22.874], [6.435, 1.174, 19.091], [4.873, 10.182, 18.767], [8.216, 6.665, 20.986], [6.506, 8.78, 24.252], [-0.489, 7.533, 22.671], [3.006, 5.005, 22.883], [4.756, 6.116, 23.157], [3.004, 8.783, 24.258], [-0.832, 6.348, 18.84], [4.756, 0.872, 23.165], [-0.494, 5.004, 22.883], [8.256, 2.234, 24.645], [8.247, 3.654, 20.815], [1.255, 2.239, 24.652], [3.006, 3.535, 24.276], [4.756, 2.236, 24.643], [-0.383, 7.398, 20.398], [6.333, 7.504, 20.395], [2.98, 3.434, 18.987], [1.256, 9.931, 24.689], [1.256, 4.684, 24.696], [6.813, 9.128, 19.236], [3.335, 6.484, 18.645], [8.252, 4.679, 24.694], [-0.491, 10.258, 22.873], [2.998, 2.286, 22.69], [4.489, 8.704, 20.195], [1.254, 7.489, 24.636], [1.235, 2.116, 16.901], [6.504, 2.281, 22.688], [-0.384, 3.66, 19.117], [3.642, 5.931, 12.77], [6.44, 6.173, 18.953], [3.501, 3.109, 15.254], [4.668, 4.837, 19.08], [4.46, 8.964, 17.305], [2.994, 7.534, 22.672], [8.234, 10.562, 19.029], [-0.492, 8.781, 24.257], [4.758, 9.927, 24.684], [1.256, 0.877, 23.17], [6.506, 10.254, 22.866], [4.725, 6.252, 21.001], [6.509, 3.716, 19.08], [3.004, 10.258, 22.873], [1.129, 10.116, 18.999], [-0.494, 3.534, 24.277], [3.156, 2.142, 20.54], [8.257, 7.484, 24.625], [-0.598, 2.389, 20.619], [8.256, 6.115, 23.157], [1.256, 6.121, 23.161], [2.984, 7.344, 20.488], [4.8, 1.041, 21.041], [4.759, 4.681, 24.695], [2.969, 11.059, 19.151], [1.247, 1.452, 21.026], [4.754, 7.487, 24.623], [-0.492, 2.286, 22.69], [6.506, 3.532, 24.273], [1.499, 8.719, 20.333], [-0.837, 9.153, 19.44], [8.255, 9.924, 24.682], [1.256, 6.265, 21.028], [8.353, 4.869, 19.056], [8.257, 0.871, 23.166], [2.656, 7.307, 14.937], [6.504, 7.528, 22.669], [3.219, 2.586, 17.058], [1.736, 4.997, 13.885], [6.511, 2.549, 17.466], [-0.605, 2.474, 17.481], [8.296, 1.041, 20.919], [2.954, 7.805, 16.904], [8.27, 3.885, 17.246], [10.135, 9.155, 14.656], [1.516, 9.037, 17.458], [4.874, 4.019, 17.274], [10.177, 3.217, 14.269], [5.469, 0.536, 14.531], [4.751, 1.299, 17.274], [-0.372, 1.09, 19.007], [8.228, 1.137, 17.308], [3.655, 3.917, 13.531], [6.565, 5.985, 15.225]]}, "run_times": ["melt and quench of 2 cells with the learned potential PET-MAD, 64 runs (160 atoms): 2,066 to 4,854 s each on 4 vCPUs (AMD EPYC, Intel Xeon).", "r²SCAN relaxation, 127 runs (160 atoms): 124 to 1,353 s each on 16 vCPUs (AMD EPYC, Intel Xeon).", "HSE06 single point, 4 runs (160 atoms): 469 to 1,361 s each on 16 vCPUs (AMD EPYC, Intel Xeon)."]}